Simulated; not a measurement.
{"formula": "LiTl2YbCl6", "space_group": "P2_1/c", "property": "magnetic ground state among collinear orders", "method": {"name": "r²SCAN+rVV10", "program": "dft", "known_error": "On compounds of Ce, Yb and the actinides in our tests, it told rightly whether a magnet has a net moment or is an antiferromagnet in 29 of 41, and gave moments to 30 of 43 that have no magnetic order. Its competing phases and elements may have used any of our builds. Put on one zero, their energies agreed within 0.13 meV per atom in nine of ten, but about one magnetic run in fifty ended in another state."}, "notes": ["The moments are spins alone, and a site's is that within a sphere whose radius is about 0.4 of its atom's shortest bond.", "The values with spin–orbit coupling rest on a further run, with no atom moved and the spins started along c. All the others leave it out.", "r²SCAN binds trivalent Yb too weakly, by about 0.6 eV for each Yb atom beyond its usual error, and divalent YbCl₂ by 0.4, in our tests against measurement. It also puts Yb's filled 4f levels too high, which narrows the gap of a compound of divalent Yb or closes it.", "Beside the open 4f shell of trivalent Ce, Eu or Yb, the gap in r²SCAN+rVV10 usually opens at the 4f levels, and was 4 to 8 times too narrow in our tests on five oxides."], "caution": "Some of these results are doubtful; see the notes after them.", "structure": {"cell": {"a": 7.04, "b": 7.174, "c": 12.297, "beta": 124.34}, "sites": [["Li", "2a", 0, 0, 0], ["Tl", "4e", 0.2388, 0.0438, 0.7487], ["Yb", "2d", 0.5, 0, 0.5], ["Cl", "4e", 0.1775, 0.2123, 0.4709], ["Cl", "4e", 0.2625, 0.7071, 0.4722], ["Cl", "4e", 0.3033, 0.0039, 0.2479]], "relaxed_in": "r²SCAN+rVV10", "starting_structure": "a guess, made by putting other elements into another crystal's structure, and relaxing or resizing it with learned potentials"}, "values": {"magnetic_order": "ferromagnetic", "kind_of_order_is_decided_in_this_method": false, "net_moment_μB_per_formula_unit": 1.0, "magnetisation_T": 0.045, "site_moments_μB": {"Yb": 0.87}, "with_spin_orbit": {"sizes_of_spin_moments_μB": {"Yb": 0.8}, "net_spin_moment_μB_per_formula_unit": 0.91}, "without_it_on_the_same_k_points": {"sizes_of_spin_moments_μB": {"Yb": 0.87}, "net_spin_moment_μB_per_formula_unit": 1.0}, "list_of_orders": [{"order": "spins opposed in all of the Yb–Yb pairs at 7.04 Å, none at 7.12 Å and 2/3 at 7.17 Å", "energy_meV_per_magnetic_atom": -0.1}, {"order": "parallel spins", "energy_meV_per_magnetic_atom": 0}, {"order": "spins opposed in all of the Yb–Yb pairs at 7.04 Å, half at 7.12 Å and 1/3 at 7.17 Å", "energy_meV_per_magnetic_atom": 0.0}, {"order": "spins opposed in none of the Yb–Yb pairs at 7.04 Å, half at 7.12 Å and 1/3 at 7.17 Å", "energy_meV_per_magnetic_atom": 0.1}]}, "ground_state": {"method": "r²SCAN+rVV10", "program": "dft", "energy_above_hull_meV_per_atom": 0}, "notes_on_the_results": {"notes": ["By their coarse meshes of k-points, the list's energies can be several meV off.", "The crystal's relaxation began in space group P-1 with 20 atoms in the primitive cell, and ended within 0.03 Å of the higher symmetry of space group P2_1/c.", "The magnetic order is undecided, since the lowest states are too close to rank with confidence. One of them has opposed spins and no net moment, and the values are for another. The spins lie 7.0 Å or more apart and hardly couple, so they would be paramagnetic at all but the lowest temperatures.", "No state is clearly lower than this one, of those found from nine collinear starts. The list's distances and energies, per Yb, are from rougher runs with fewer k-points, on the structure relaxed from parallel spins. With the two compared states relaxed and with the full k-points, the best other state lies 0.1 meV per Yb lower. That is so slight that parallel spins are shown by convention. The list leaves out further states, from +0.1 up."]}}